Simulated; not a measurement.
{"formula": "Ag3NbO4", "space_group": "C2/c", "property": "band gap", "method": {"name": "HSE06, without phonons or spin–orbit coupling, but for the values that name the coupling", "program": "dft", "known_error": "In our tests on 25 oxides of early transition metals to which it gave 2 to 4 eV, HSE06 missed the measured gap, mostly an edge of absorption, by 0.4 eV on average, and was usually too wide."}, "notes": ["Coordinates of k are in the reciprocal axes of the conventional cell."], "structure": {"cell": {"a": 10.09, "b": 5.09, "c": 10.668, "beta": 115.73}, "sites": [["Ag", "4a", 0, 0, 0], ["Ag", "8f", 0.2307, 0.4532, 0.0878], ["Nb", "4e", 0, 0.5197, 0.25], ["O", "8f", 0.0869, 0.309, 0.4088], ["O", "8f", 0.1386, 0.2702, 0.7286]], "relaxed_in": "r²SCAN", "starting_structure": "a calculated one from the Open Quantum Materials Database"}, "values": {"band_gap_eV": 2.09, "gap_type": "indirect", "valence_top_at": "zone-boundary point k = (1, 0, 0)", "conduction_bottom_at": "Γ", "least_direct_gap_eV": 2.56, "least_direct_gap_at": "Γ", "band_gap_with_spin_orbit_eV": 2.08}, "ground_state": {"method": "r²SCAN", "program": "dft", "energy_above_hull_meV_per_atom": 54, "band_gap_eV": 1.25, "magnetic_order": "none"}, "notes_on_the_results": {"notes": ["The gap with spin–orbit coupling is HSE06's, less the 0.01 eV that the coupling takes from the gap in r²SCAN on this structure."]}, "run_times": {"this_property": ["HSE06 single point with band energies (16 atoms, 64 k-points, bands at 3 k-points): 37 s on 16 vCPUs (Intel Xeon).", "r²SCAN+SOC single point with band energies (16 atoms, 50 k-points, with a search for the band edges over many further k-points): 17 s on 16 vCPUs (AMD EPYC).", "Together these used 14 vCPU-minutes.", "Of these, the runs added for a study of the band edges with spin–orbit coupling (methods run: r²SCAN+SOC) used 4.5 vCPU-minutes.", "A calculation may also rest on runs that weren't added for it."]}}